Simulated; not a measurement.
{"formula": "NiPS3", "space_group": "C2/m", "property": "relaxed structure and ground state", "method": {"name": "PBE", "program": "VASP 6.6.1", "in_general": "The crystal is relaxed with density functional theory in VASP, a plane-wave PAW code, using PBE, a GGA functional, with spin. DFT starts from a learned potential's guess (PET-MAD or PET-OMat) where that lies near the starting structure, and from the starting structure too where the guess goes far. A few collinear magnetic orders are tried wherever a moment survives, and the relaxation keeps the starting symmetry unless such an order lowers it. All this is at 0 K, for perfectly ordered crystals, without zero-point energy, spin–orbit coupling, a Hubbard U or long-range dispersion forces. VASP gives the energies, forces and stresses, and our own optimiser moves the atoms and the cell, with the stress corrected for the finite cutoff."}, "caution": "Some of these results are doubtful; see the notes after them.", "structure": {"cell": {"a": 5.829, "b": 10.092, "c": 7.611, "beta": 105.78}, "sites": [["Ni", "4g", 0, 0.1663, 0], ["P", "4i", 0.4468, 0, 0.8512], ["S", "4i", 0.2298, 0, 0.2077], ["S", "8j", 0.2462, 0.3277, 0.2069]], "relaxed_in": "PBE", "starting_structure": "a calculated one from the Materials Project", "before_relaxation": {"space_group": "C2/m", "cell": {"a": 5.82, "b": 10.084, "c": 6.896, "beta": 106.22}, "sites": [["Ni", "4g", 0, 0.1669, 0], ["P", "4i", 0.4448, 0, 0.8351], ["S", "4i", 0.2305, 0, 0.2293], ["S", "8j", 0.2492, 0.3271, 0.2292]]}}, "values": {"volume_Å3_per_atom": 21.54, "density_g_per_cm3": 2.87, "formation_energy_eV_per_atom": -0.253, "band_gap_eV": 0.76, "least_direct_gap_eV": 0.87, "magnetic_order": "antiferromagnetic", "net_spin_moment_μB_per_formula_unit": 0.0, "largest_atomic_spin_moment_μB": 1.15}, "notes_on_the_results": {"notes": ["Relaxed NiPS₃: space group C2/m, 10 atoms in the primitive cell, 21.54 Å³ per atom, 2.87 g/cm³", "Neighbours: Ni has 6 S at 2.44 Å [NiS₆ octahedron, angles 85 to 96°]. P has 3 S at 2.05 Å and 1 P at 2.18 Å. S1 has 1 P at 2.05 Å and 2 Ni at 2.44 Å. S2 has 1 P at 2.05 Å and 2 Ni at 2.44 Å. The shortest Ni–Ni distance is 3.36 Å.", "The strongest bonds, judged by their lengths, form layers, and the shortest contact between those is S–S at 4.63 Å.", "Formation energy: −0.253 eV per atom, from ferromagnetic fcc Ni (space group Fm-3m), black P (space group Cmce; measured enthalpies usually start from red P or else from white P, which lies higher) and orthorhombic S₈ (space group Fddd).", "Magnetism: antiferromagnetic, with no net moment. Spins are opposed in 1/3 of the Ni–Ni pairs at 3.36 Å. The spins form (010) layers 1.7 to 3.4 Å apart, two up and two down. The moments within atomic spheres, whose radii are about 0.4 of each atom's shortest bond and so grow with it, are Ni ±1.15, S2 ±0.08 μB.", "This is the lowest state found from 16 collinear starts. On the structure to which parallel spins first relaxed, rougher runs with fewer k-points give the states these energies in meV per Ni, by the share of Ni–Ni pairs that are opposed: 1/3 at 3.37 Å and all at 7.53 Å, −106; this order (1/3 at 3.37 Å and none at 7.53 Å), −106; 1/3 at 3.37 Å and half at 7.53 Å, −106; all at 3.37 Å and none at 7.53 Å, −97; parallel, 0. With each relaxed and with the full k-points, this state lies 110 meV per Ni below parallel spins. The order that is lowest in the list has no final run to set against this one, so the pattern of the opposed spins is in doubt. The list leaves out further states, from −96 up. In the list, the state at 0 is a metal.", "Band gap (PBE): 0.76 eV, indirect. The least direct gap is 0.87 eV. That is in the zone of the magnetic cell, which is twice as large as the crystal's primitive cell and folds its bands."], "on_the_method": {"caveats": ["The order that is lowest in the list has no final run to set against this one, so the pattern of the opposed spins is in doubt."]}}, "run_times": {"this_calculation": ["VASP, PBE single point, 11 runs (10 atoms): from 33 s (24 k-points, spin-polarised, light settings) to 2.8 min (120 k-points, spin-polarised, light settings) on 16 vCPUs, summing to 20 min.", "VASP, PBE single point, 11 runs (20 atoms, spin-polarised, light settings): from 2.4 min to 7.0 min (both of those: 72 k-points) on 32 vCPUs, summing to 40 min.", "The learned potential PET-OMat, finite-difference Hessian to precondition DFT's relaxation, 10 runs: from 8 s (10 atoms) to 12 s (20 atoms) on 4 vCPUs (AMD EPYC), summing to 98 s.", "VASP, PBE relaxation, 6 runs (10 atoms, spin-polarised): from 8.4 min (100 k-points, 6 steps) to 64 min (245 k-points, 19 steps) on 16 vCPUs, summing to 2.3 h.", "VASP, PBE relaxation, 4 runs (20 atoms, spin-polarised): from 8.9 min (24 k-points, 5 steps) to 21 min (30 k-points, 9 steps) on 32 vCPUs, summing to 59 min.", "VASP, PBE single point with band energies (20 atoms, 48 k-points, bands at 166 k-points, spin-polarised): 24 min on 32 vCPUs (AMD EPYC).", "Together these used 108 vCPU-hours."]}}